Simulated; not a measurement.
{"formula": "ZrMo6S8", "space_group": "R-3", "property": "spin–orbit splittings at the band edges", "method": {"name": "r²SCAN with spin–orbit coupling", "program": "dft", "known_error": "In our tests on 11 semiconductors with no atom heavier than tellurium, r²SCAN's split-off energies were typically 5% under the measured ones (in Carrier and Wei, arXiv:cond-mat/0403409), while its gaps are usually too narrow, and its spin splittings have had only one test against measurement (Sakano et al., arXiv:1205.3005)."}, "notes": ["The bands, and so the gap, were made self-consistent with spin–orbit coupling, with no atom moved.", "The crystal has an inversion, which with time reversal keeps every level twofold, so no band's spins are split.", "Coordinates of k are in the reciprocal axes of the conventional cell."], "caution": "The crystal's structure or ground state is in some doubt; see the notes after the results.", "structure": {"cell": {"a": 9.054, "c": 11.074}, "sites": [["Zr", "3a", 0, 0, 0], ["Mo", "18f", 0.0203, 0.1779, 0.4002], ["S", "6c", 0, 0, 0.2313], ["S", "18f", 0.0089, 0.6199, 0.7482]], "relaxed_in": "r²SCAN", "starting_structure": "a calculated one from the Alexandria database"}, "values": {"r²SCAN_gap_without_the_coupling_eV": 0.28, "r²SCAN_gap_with_the_coupling_eV": 0.28, "valence_top_at": "near k = (0.34, −0.26, 0.47)", "conduction_bottom_at": "zone-boundary point k = (0, 1, 0.5)", "valence_spin_splitting_meV": 0, "valence_spin_splitting_coefficient_α_eV_Å": 0, "conduction_spin_splitting_meV": 0, "conduction_spin_splitting_coefficient_α_eV_Å": 0}, "ground_state": {"method": "r²SCAN", "program": "dft", "energy_above_hull_meV_per_atom": 16, "magnetic_order": "none"}, "notes_on_the_results": {"notes": ["Without the coupling, neither edge is a threefold level that lies clear of the other bands, so no split-off energy is given.", "The remaining notes are on the crystal's structure and ground state.", "In r²SCAN, a gap as narrow as this crystal's is often half the real one, or less."]}, "run_times": {"this_property": ["r²SCAN+SOC single point with band energies (15 atoms, 54 k-points, with a search for the band edges over many further k-points): 21 s on 16 vCPUs (AMD EPYC)."]}}